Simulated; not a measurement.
{"formula": "MgF2", "space_group": "P4_2/mnm", "property": "relaxed structure and ground state", "method": {"name": "PBE", "program": "dft", "in_general": "The crystal is relaxed with density functional theory in a plane-wave PAW code, using PBE, a GGA functional, with spin. DFT starts from a learned potential's guess (PET-MAD or PET-OMat) where that lies near the starting structure, and from the starting structure too where the guess goes far. A few collinear magnetic orders are tried wherever a moment survives, and the relaxation keeps the starting symmetry unless such an order lowers it. All this is at 0 K, for perfectly ordered crystals, without zero-point energy, spin–orbit coupling, a Hubbard U or long-range dispersion forces."}, "values": {"volume_Å3_per_atom": 11.38, "density_g_per_cm3": 3.03, "formation_energy_eV_per_atom": -3.519, "band_gap_eV": 6.83, "least_direct_gap_eV": 6.83, "magnetic_order": "none"}, "structure": {"cell": {"a": 4.699, "c": 3.093}, "sites": [["Mg", "2a", 0, 0, 0], ["F", "4f", 0.3036, 0.3036, 0]], "relaxed_in": "PBE", "starting_structure": "a measured one from the Crystallography Open Database", "before_relaxation": {"space_group": "P4_2/mnm", "cell": {"a": 4.625, "c": 3.052}, "sites": [["Mg", "2a", 0, 0, 0], ["F", "4f", 0.303, 0.303, 0]]}}, "measured": ["Measured at an unlisted temperature: a = 4.625 Å and c = 3.052 Å (Baur, Acta Crystallographica, 1956; COD 9007434). The relaxed volume is 4.6% larger. In the measured cell, the relaxed fractional coordinates put every atom within 0.01 Å of its measured place."], "notes_on_the_results": {"notes": ["Relaxed MgF₂: space group P4_2/mnm, 6 atoms in the primitive cell, 11.38 Å³ per atom, 3.03 g/cm³", "Neighbours: Mg has 6 F at 2.02 Å [MgF₆ octahedron, angles 80 to 100°]. F has 3 Mg at 2.02 Å. The shortest Mg–Mg distance is 3.09 Å.", "Formation energy: −3.519 eV per atom, from hcp Mg (space group P6_3/mmc) and F₂ molecules.", "Magnetism: no moments survive from a start with parallel spins.", "Band gap (PBE): 6.83 eV, direct, at Γ."]}, "run_times": {"this_calculation": ["PBE single point, 2 runs (6 atoms): 4 s (512 k-points) and 6 s (128 k-points, spin-polarised) on 4 vCPUs (Intel Xeon).", "PBE relaxation (6 atoms, 128 k-points, 7 steps): 12 s on 4 vCPUs (Intel Xeon).", "PBE single point with band energies, 2 runs (6 atoms, 128 k-points): 3 s (bands at 3 k-points) and 7 s (bands at 108 k-points) on 4 vCPUs (Intel Xeon).", "Together these used 2.1 vCPU-minutes."]}}